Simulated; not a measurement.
{"formula": "Y3Ir2Si", "space_group": "Pnma", "property": "electric field gradients and quadrupole couplings", "method": {"name": "r²SCAN", "program": "dft", "known_error": "These runs use's own PAW data, which differ from the ground state's."}, "notes": ["The gradients are for atoms at rest. Vzz is the tensor's principal value of largest size. A coupling is the size of eQVzz/h, for the isotope's tabulated quadrupole moment Q (Stone, IAEA, INDC(NDS)-0833, 2021). A site's number counts its element's sites in the structure's order.", "Spin–orbit coupling is left out, which can move the gradients at and beside Ir. In our tests it moved some heavy elements' by next to nothing, and Bi's in Bi₂Se₃ by over half."], "caution": "Some of these results are doubtful; see the notes after them.", "values": {"sites": {"Y1": {"Vzz_1e21_V_per_m2": 4.61, "asymmetry": 0.7}, "Y2": {"Vzz_1e21_V_per_m2": -5.85, "asymmetry": 0.86}, "Y3": {"Vzz_1e21_V_per_m2": 7.83, "asymmetry": 0.73}, "Ir1": {"Vzz_1e21_V_per_m2": -29.5, "asymmetry": 0.27, "Vzz_axis": "towards a neighbouring Si", "isotope": "191Ir", "quadrupole_coupling_size_MHz": 582, "highest_NQR_line_MHz": 294}, "Ir2": {"Vzz_1e21_V_per_m2": 7.09, "asymmetry": 0.66, "Vzz_axis": "at 81° to its shortest bond (to Si)", "isotope": "191Ir", "quadrupole_coupling_size_MHz": 140, "highest_NQR_line_MHz": 74.8}, "Si": {"Vzz_1e21_V_per_m2": 2.9, "asymmetry": 0.17}}}, "structure": {"cell": {"a": 11.443, "b": 3.914, "c": 12.031}, "sites": [["Y", "4c", 0.0599, 0.25, 0.1151], ["Y", "4c", 0.1947, 0.25, 0.8067], ["Y", "4c", 0.3731, 0.25, 0.0548], ["Ir", "4c", 0.303, 0.25, 0.4773], ["Ir", "4c", 0.4763, 0.25, 0.8135], ["Si", "4c", 0.1238, 0.25, 0.3602]], "relaxed_in": "r²SCAN", "starting_structure": "a calculated one from the Alexandria database"}, "ground_state": {"method": "r²SCAN", "program": "dft", "energy_above_hull_meV_per_atom": 85, "magnetic_order": "none"}, "notes_on_the_results": {"notes": ["By Löwdin's projections in the DFT code, Ir1's d orbitals hold 8.19 electrons, and dxy + dx²−y² − (dxz + dyz)/2 − dz² is +0.09, with z along the axis of Vzz; Ir2's d orbitals hold 8.17 electrons, and dxy + dx²−y² − (dxz + dyz)/2 − dz² is −0.12, with z along the axis of Vzz. These counts move charge from anions to cations, so they compare only between sites with like neighbours, and to about 0.03 electron. A positive imbalance makes Vzz more positive, but uneven p orbitals, which aren't counted, often outweigh it.", "The gradient at Ir1 and Ir2 is less sure than the known error says.", "At Y1, Y2, Y3 and Si, a coarser mesh of k-points may change the gradient by up to a quarter, or by 0.04 × 10²¹ V/m² where it is small.", "Where the asymmetry is near 1, Vzz's sign and axis say little."]}, "run_times": {"this_property": ["r²SCAN single point with electric field gradients (24 atoms, 352 k-points): 6.3 min on 4 vCPUs (Intel Xeon).", "r²SCAN single point with electric field gradients on a coarser k-mesh as a check (24 atoms, 162 k-points): 3.6 min on 4 vCPUs (Intel Xeon).", "r²SCAN single point (24 atoms, 162 k-points): 38 s on 16 vCPUs (Intel Xeon).", "Together these used 50 vCPU-minutes."]}}